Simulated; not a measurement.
{"formula": "BiIrS", "space_group": "P2_13", "property": "orbital make-up of the electronic states", "method": {"name": "r²SCAN, with Löwdin's projections of the states", "program": "our DFT code", "known_error": "In our tests on 61 crystals, our DFT code and VASP agreed within 0.05 eV on a centre and 1 point on a share nine times in ten, but another choice of orbitals often changes a share by 10 to 60% of itself, and typically moves a centre by 0.1 eV, or by 0.3 for an early metal's d and 0.7 for a metal's p."}, "notes": ["Our DFT code projects the states on free atoms' orbitals, made orthogonal by Löwdin's method, and our own script averages over energy, so counts and shares are approximate.", "A shell's centre is the mean energy of the middle 80% of its filled states, over all its element's atoms, and its marks are the means around their 10% and 90% points. Its count includes its share of the bonds, so a formally empty shell has one too.", "Energies are from the valence-band top, and states are counted down to −12 eV, or −17 for Bi 6s, Bi 6p and S 3p. A shell may have gaps between its marks, so its centre is a mean and needn't be a level. Weight in a distant band can pull a mark far out, and the centre too.", "The shares of the highest filled and the lowest empty state are means over any states that are degenerate with them. Those within 0.3 eV can differ, since a flatter band nearby can outweigh that state.", "The rest of the states lies in shells that aren't named, such as most elements' outer s, or in no orbital, as between the atoms. Most metals' empty p shells aren't projected on, so their neighbours' counts and shares take in part of that weight.", "These states are calculated without spin–orbit coupling, which would split Bi 6p and Ir 5d.", "The remaining notes are on the crystal's structure and ground state.", "Without spin–orbit coupling, the gap in r²SCAN of a compound of Pb, Bi or Po can be far wider than the real one, as it is in PbTe and Bi₂Te₃.", "With spin–orbit coupling a gap in r²SCAN is usually too narrow, so it needn't be nearer the real one than the gap without."], "structure": {"cell": {"a": 6.185}, "sites": [["Bi", "4a", 0.3713, 0.3713, 0.3713], ["Ir", "4a", 0.0217, 0.0217, 0.0217], ["S", "4a", 0.6176, 0.6176, 0.6176]], "relaxed_in": "r²SCAN", "starting_structure": "a calculated one from the Materials Project"}, "values": {"filled_shells": {"Bi 6s": {"electrons_per_atom": 1.8, "centre_eV": -10.83, "lower_mark_eV": -12.7, "upper_mark_eV": -6.7}, "Bi 6p": {"electrons_per_atom": 2.9, "centre_eV": -3.31, "lower_mark_eV": -7.9, "upper_mark_eV": -0.7}, "Ir 5d": {"electrons_per_atom": 8.0, "centre_eV": -2.46, "lower_mark_eV": -5.3, "upper_mark_eV": -0.9}, "S 3p": {"electrons_per_atom": 4.5, "centre_eV": -4.34, "lower_mark_eV": -6.5, "upper_mark_eV": -1.0}}, "shares_within_0.3_eV_of_the_valence_band_top_percent": {"Ir 5d": 36, "Bi 6p": 29, "S 3p": 28, "Bi 6s": 1, "the rest": 6}, "shares_within_0.3_eV_of_the_conduction_band_bottom_percent": {"Ir 5d": 54, "S 3p": 14, "Bi 6p": 11, "Bi 6s": 9, "the rest": 12}, "shares_of_the_highest_filled_state_percent": {"S 3p": 33, "Bi 6p": 33, "Ir 5d": 28, "the rest": 6}, "shares_of_the_lowest_empty_state_percent": {"Ir 5d": 62, "Bi 6s": 10, "Bi 6p": 7, "S 3p": 3, "the rest": 17}}, "ground_state": {"method": "r²SCAN", "program": "our DFT code", "energy_above_hull_meV_per_atom": 0, "magnetic_order": "none"}, "run_times": {"this_property": ["Our DFT code, r²SCAN single point with density of states (12 atoms, 4×4×4 k-mesh, 9×9×9 k-mesh for the density of states): 18 s on 16 vCPUs (Intel Xeon)."]}}